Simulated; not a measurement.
{"formula": "Zr2Cu2SnSiAs2", "space_group": "P-4m2", "property": "plasma frequency and Fermi velocity", "method": {"name": "r²SCAN", "program": "The DFT code and BoltzTraP2 26.3.1", "known_error": "In our tests on 28 metals, its plasma frequencies missed the measured ones by 13% in the median and were mostly too high, most of all in the magnets Fe and FeSn, at 1.7 and 2.6 times the measured."}, "notes": ["BoltzTraP2 interpolated the bands from 6500 irreducible k-points. The sums over the Fermi surface are at 300 K, without spin–orbit coupling. The plasma frequency is Drude's, unscreened. All electrons are taken to have one mean free path λ, which isn't calculated. Correlations that make electrons heavier are left out.", "The remaining notes are on the crystal's structure and ground state.", "r²SCAN puts grey tin, the reference for Sn, about 0.1 eV per atom too far below white tin, the metal (against the real difference in Mehl et al., arXiv:2010.07168). So a metal's formation energy can be about 0.1 eV too high for each Sn atom, as our fit to measured intermetallics also finds, with a wide scatter. That changes its energy above the hull only where elemental Sn is a competing phase."], "values": {"plasma_frequency_eV": 2.82, "rms_fermi_velocity_1e5_m_per_s": 6.33, "resistivity_times_mean_free_path_1e-16_ohm_m2": 40.5, "lowest_plasma_frequency_eV": 1.83, "highest_plasma_frequency_eV": 3.2, "resistivity_times_mean_free_path_along_best_axis_1e-16_ohm_m2": 32.9, "resistivity_times_mean_free_path_along_worst_axis_1e-16_ohm_m2": 74.8}, "structure": {"cell": {"a": 3.773, "c": 9.708}, "sites": [["Zr", "2g", 0, 0.5, 0.2657], ["Cu", "1a", 0, 0, 0], ["Cu", "1b", 0.5, 0.5, 0], ["Sn", "1c", 0.5, 0.5, 0.5], ["Si", "1d", 0, 0, 0.5], ["As", "2g", 0, 0.5, 0.8294]], "relaxed_in": "r²SCAN", "starting_structure": "a calculated one from the Open Quantum Materials Database"}, "ground_state": {"method": "r²SCAN", "program": "dft", "energy_above_hull_meV_per_atom": 111, "magnetic_order": "none"}, "notes_on_the_results": {"notes": ["The plasma frequency is 3.20 eV in the ab plane and 1.83 along c, with a root mean square of 2.82. On their own k-mesh, these sums have 0.13 states per eV and atom at the Fermi level.", "The resistivity times λ is 32.9 × 10⁻¹⁶ Ω m² in the ab plane and 74.8 along c, with a harmonic mean of 40.5."]}, "run_times": {"this_property": ["r²SCAN single point with band energies, 2 runs (8 atoms, 324 k-points): 30 s (bands at 72 k-points) and 42 s (bands at 147 k-points) on 4 vCPUs (Intel Xeon).", "r²SCAN single point with band energies, 13 runs (8 atoms, 324 k-points): from 18 s (bands at 320 k-points) to 1.9 min (bands at 1,625 k-points) on 16 vCPUs, summing to 8.8 min.", "BoltzTraP2, band interpolation and Boltzmann transport, 5 runs (8 atoms, 4 bands): from 4 s (72 irreducible k-points) to 51 s (2,394 irreducible k-points) on 4 vCPUs (AMD EPYC), summing to 71 s.", "BoltzTraP2, band interpolation and Boltzmann transport (8 atoms, 4 bands, 6,500 irreducible k-points): 2.7 min on 32 vCPUs (AMD EPYC).", "Together these used 3.9 vCPU-hours."]}}